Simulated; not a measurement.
{"material": "amorphous Al₅₇Si₂₃K₂₀ oxide", "nominal_atomic_percent": {"Al": 23.6, "K": 8.28, "O": 58.59, "Si": 9.52}, "how_its_cells_were_made": "The learned potential PET-MAD-S 1.6 cooled 6 melts of about 100 atoms (starting temperature 3900 to 4300 K) at 85 to 95 K/ps, with its pressure corrected to DFT's, to 45% of their starting temperature, and then to 300 K in a few ps. VASP, in r²SCAN+rVV10 without spin, then relaxed each glass's atoms and volume at 0 K. Springs kept the hot anions from pairing. So fast a quench leaves more disorder than a real glass has, and the composition may really crystallise or unmix.", "cell": "Number 4 of 6. One cell's values scatter about the glass's.", "atoms_in_the_cell": {"Al": 24, "K": 8, "O": 58, "Si": 9}, "structure": {"method": "A learned potential's quench, last relaxed in r²SCAN+rVV10 by our DFT code.", "cubic_cell_side_angstrom": 11.041, "positions_angstrom": {"Al": [[1.67, 6.1, 4.44], [1.18, 1.82, 9.5], [4.26, 4.85, 3.56], [2.66, 1.99, 3.4], [1.4, 3.55, 0.57], [2.68, 9.76, 2.19], [10.19, 7.55, 10.74], [2.87, 6.77, 1.51], [6.49, 10.39, 7.74], [8.77, 5.22, 7.27], [3.37, 10.81, 8.49], [4.36, 2.44, 10.09], [5.94, 5.54, 1.82], [6.79, 7.35, 10.93], [5.22, 10.43, 10.42], [10.84, 6.07, 2.12], [5.39, 8.91, 1.78], [7.87, 9.86, 10.36], [10.75, 2.95, 2.37], [7.98, 7.8, 8.54], [0.11, 4.9, 9.06], [3.14, 0.68, 0.7], [6.16, 5.37, 9.24], [2.1, 0.62, 6.32]], "K": [[4.02, 7.56, 7.61], [6.4, 3.34, 5.59], [7.46, 7.31, 4.38], [1.79, 3.81, 6.61], [0.3, 7.95, 7.5], [8.65, 4.17, 0.2], [9.33, 1.62, 6.07], [9.92, 9.99, 2.62]], "O": [[1.77, 7.6, 5.35], [10.85, 0.8, 9.75], [8.57, 1.97, 9.93], [0.28, 5.24, 5.03], [1.94, 10.13, 0.57], [3.64, 9.39, 4.85], [1.32, 10.14, 5.94], [4.4, 2.15, 0.81], [10.0, 3.2, 3.9], [3.93, 0.7, 9.93], [2.9, 0.5, 2.5], [5.95, 9.6, 6.27], [8.47, 8.03, 10.36], [6.31, 7.32, 1.64], [0.19, 8.73, 10.03], [2.0, 1.87, 0.04], [2.5, 9.42, 9.09], [4.4, 5.5, 9.19], [2.53, 4.83, 0.08], [3.19, 3.28, 9.12], [6.33, 9.11, 0.01], [8.65, 4.74, 5.56], [0.53, 3.43, 9.93], [9.54, 5.76, 3.27], [4.25, 2.98, 3.25], [9.06, 10.68, 0.21], [6.29, 1.3, 2.46], [6.32, 9.72, 3.01], [3.72, 8.29, 2.19], [5.32, 0.49, 4.65], [4.11, 5.59, 1.94], [8.02, 0.32, 4.29], [6.44, 7.18, 9.08], [6.56, 5.59, 10.99], [3.78, 0.06, 6.73], [10.24, 4.4, 7.7], [3.08, 5.15, 4.75], [1.5, 6.37, 2.67], [10.23, 6.03, 9.95], [4.43, 10.34, 0.94], [10.99, 4.44, 1.37], [7.84, 9.58, 8.53], [6.99, 1.07, 7.8], [1.94, 1.03, 8.04], [1.44, 9.39, 3.38], [1.49, 2.85, 2.4], [6.71, 0.33, 10.25], [6.0, 2.8, 9.61], [7.27, 4.73, 8.07], [10.08, 1.87, 1.15], [5.05, 9.98, 8.7], [2.14, 1.75, 5.04], [1.77, 5.52, 8.63], [8.84, 7.0, 7.33], [5.91, 5.35, 3.68], [2.35, 7.58, 0.03], [10.31, 7.51, 1.39], [6.3, 3.77, 1.66]], "Si": [[5.39, 2.55, 2.06], [9.7, 1.07, 10.82], [6.62, 0.17, 3.61], [9.86, 4.74, 4.49], [1.73, 8.95, 10.45], [1.99, 9.12, 4.87], [2.96, 4.87, 9.53], [7.1, 1.65, 9.33], [4.72, 10.36, 5.56]]}}, "density": {"method": "The volume that VASP's r²SCAN+rVV10 gave after the learned potential's quench.", "known_error": "It was 4% from the measured density (root mean square) in 45 oxide glasses and dense films.", "g_per_cm3": 2.64}, "thermal_conductivity": {"method": "Calculated by the harmonic theory of Allen and Feldman, in r²SCAN+rVV10 without spin, by our plane-wave PAW DFT code. That relaxed the cell's atoms again at its volume, to 0.003 eV/Å, and found its force constants by perturbation theory, at 500 eV and Γ. They were interpolated to 4×4×4 wavevectors, with the long-ranged forces of the Born charges. A mode's diffusivity sums its couplings to the others by the heat flux, and we gave that sum's delta function a Gaussian's standard deviation of 1.4 meV, which is four spacings of the lower half of the modes. The modes have Bose–Einstein statistics, and the structure is frozen at every temperature. Anharmonicity, the long free paths of sound waves, any electrons' heat and a film's interfaces are left out.", "known_error": "It usually reads low, and it failed its check on films. For about 55 bulk oxide glasses at room temperature, it gave a median 0.8 of the measured value, and 0.65 to 1.1 for eight in ten. About a quarter of those were measured as diffusivities, which we multiplied by our own heat capacities. For 19 oxide and nitride films the median was 0.8 too, but that range was 0.5 to 1.6, and it predicted the changes between one laboratory's films no better than assuming none. In–Zn and In–Ga–Zn oxides read 0.45 to 0.75, and no oxide of Hf or Zr could be checked. Other temperatures are nearly unchecked, and the cold values can be much lower still, as Si₃N₄'s was at 100 K.", "at_300_k_w_per_m_k": 0.83, "along_x_y_and_z_at_300_k_w_per_m_k": [0.788, 0.904, 0.799], "by_temperature_w_per_m_k": {"100 K": 0.384, "150 K": 0.551, "200 K": 0.674, "250 K": 0.763, "300 K": 0.83, "400 K": 0.918, "500 K": 0.97, "600 K": 1.0}}, "dielectric_response": {"method": "Perturbation theory in r²SCAN+rVV10 by our DFT code, on a shifted 2×2×2 mesh, with the ions' part from the harmonic modes at Γ. One soft mode can dominate that part in a cell.", "known_error": "These weren't themselves checked against measurements. In 356 oxide cells both constants were a median 2% above those of a method in VASP, whose static constant erred by about 25% against measured oxides. That one was 1.6 to 1.8 times too high for five of nine films with much La or Zr, and only 0.4 to 0.6 of the four highest measured constants, those of Nb₂O₅, SrTa₂O₆, LaLuO₃ and a bismuth borate.", "electronic_dielectric_constant": 2.43, "static_dielectric_constant": 7.23, "mean_born_charges_e": {"Al": 2.59, "K": 1.2, "O": -1.7, "Si": 3.01}}, "run_times": ["r²SCAN+rVV10 relaxation, perturbation theory with a field and Allen–Feldman sums in our DFT code (99 atoms): 395 s on 16 vCPUs (AMD EPYC)."]}